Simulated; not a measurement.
{"material": "amorphous SiO₂/largely crystalline HfO₂ with an oxide layer of 50% Ca and 50% Nb, at 3.6×10¹⁴ cations/cm²", "family": "thinner and thicker dipole layers between amorphous silica and largely crystalline hafnia", "design": {"dopant": "Ca", "codopant": "Nb", "share": 50, "cations": 4}, "added_cations_1e14_per_cm2": {"Ca": 1.81, "Nb": 1.81}, "method": "Learned potentials made this structure. NEP89 quenched the two films, and PET-MAD relaxed them, and then, with every mass set to 25 u, melted the middle of the stack at 5000 K, held it at 3200 K for 4.5 ps, cooled it to 1400 K in 9 ps and then to 100 K, and relaxed it. r²SCAN at 500 eV (PAW, Γ point, dipole correction) then relaxed it for up to 12 steps, towards 0.12 eV/Å. Atoms tagged 0 stayed where the potentials put them, and those tagged 2 moved as one body. The undoped stacks' and crystalline oxides' values were calculated beforehand in the DFT code, with the same PAW files. A threshold shift is the vacuum step of a blank, which is the same stack with a layer of HfO₂, less this stack's. The blank's layer has as many cations as this one. What HSE06 adds to the blank is taken from a blank with eight. No cell was tested for whether bonds still join the silica to the hafnia.", "check_against_measurements": "At this dose the method failed its check. With La, Al and Y, mean shifts from the blank were 0.165 V off, where predicting no shift gives 0.166, though the three came out in the measured order. From the stack with no layer, which wasn't the check's zero, they were 0.05 V off. The measured values were interpolated or scaled from other doses, and the other elements and quantities are unchecked at this one. No measured shift was compared for Ca. No measured shift was compared for Nb.", "limits": "There is no silicon channel, gate metal or fixed charge, and the layer was put at the interface by hand. The potentials have no explicit long-range electrostatics. PET-MAD's energies favour large dipoles more than r²SCAN's do, so it probably exaggerates differences between layers. The slab's free faces can set its gap. The melt's height is fixed by an assumed volume for each oxide, which the added thickness mostly repeats.", "note": "This is one small glass. Its step scatters from glass to glass by 0.6 to 1.2 V, depending on the layer, so only the mean of many is a prediction. A state's shares are as the DFT code divides it among the atoms, and another division would give other shares.", "zero_of_the_shifts": "The blank only adds HfO₂ to HfO₂, which should shift nothing, yet its vacuum step lies 0.21 ± 0.05 V from that of the stack with no layer, for an unknown cause. So the zero of these shifts is unsure by about that much, and those from the blank were mostly more negative than the measured ones.", "threshold_shift_of_all_cells_V": {"mean": -0.224, "standard_error": 0.067, "cells": 128, "mean_from_the_stack_with_no_layer": -0.011}, "r2SCAN": {"vacuum_step_hafnia_less_silica_eV": -1.363, "slab_gap_eV": 3.436, "highest_filled_state_shares": {"O": 0.94, "Si": 0.03, "Hf": 0.02, "Nb": 0.0, "Ca": 0.0}, "lowest_empty_state_shares": {"O": 0.31, "Si": 0.01, "Hf": 0.03, "Nb": 0.64, "Ca": 0.01}, "threshold_shift_V": -0.883, "largest_force_left_eV_per_angstrom": 0.075, "dopants": {"Ca": {"effective_coordination_number": 5.98, "oxygen_bond_angstrom": 2.421, "share_of_its_oxygens_on_Si": 0.5, "share_of_its_oxygens_on_Hf": 0.86}, "Nb": {"effective_coordination_number": 4.49, "oxygen_bond_angstrom": 1.908, "share_of_its_oxygens_on_Si": 0.56, "share_of_its_oxygens_on_Hf": 0.44}}, "Si_O_Si_bridges": 42, "oxygens_on_one_Si": 12, "O_O_bonds": 0}, "structure_from_the_learned_potentials": {"cell_angstrom": [10.5, 10.5, 28.0], "elements": "O O O O Si Si O Si Si Si Si O O Si O O O O Si O O O Si O O O Si Si O Si Si Si Si O O O O Si O O O Si O Si O O O O Si O O O O O O Si Si O Si O O O O O Si O O O O Si O O Hf O O O O O O O O O O O O O O Hf O Hf O Hf O O Hf O O O O O Hf Hf O Hf O O O O O Hf O Hf Hf Hf O Hf O Hf O Hf O O O O O O Hf Hf Hf O Hf O O O Hf Hf Hf O O O O Hf Hf O O O Nb O O Ca Ca O Nb O O", "tags": "11100110101111110100100100100100010101110111101110000011010011101010010111211112112221122211221212112121222222211222121212121112221211212112111211111111111", "positions_angstrom": [[2.017, 8.573, 11.014], [8.657, 10.411, 12.728], [0.774, 6.416, 10.366], [1.158, 9.436, 7.33], [10.282, 9.322, 8.137], [5.317, 7.194, 15.964], [1.275, 3.678, 10.744], [3.871, 9.848, 6.645], [9.063, 7.001, 13.077], [7.702, 5.45, 6.596], [3.508, 0.401, 9.477], [2.798, 10.043, 15.04], [10.407, 9.047, 9.74], [7.546, 9.521, 13.503], [4.088, 6.868, 10.847], [0.987, 8.514, 15.573], [6.388, 6.367, 6.397], [2.133, 2.082, 12.426], [8.786, 3.986, 8.989], [4.925, 8.612, 6.475], [10.252, 4.57, 8.93], [4.45, 1.598, 8.966], [5.206, 7.167, 7.158], [10.357, 1.474, 11.347], [5.641, 7.363, 8.723], [8.546, 9.056, 5.557], [3.131, 7.714, 11.82], [4.771, 2.083, 7.453], [7.656, 3.997, 5.862], [1.036, 4.944, 9.765], [1.164, 9.407, 5.719], [3.706, 4.853, 8.053], [9.131, 0.048, 5.96], [4.823, 4.912, 9.224], [3.899, 6.18, 7.117], [8.158, 3.765, 10.435], [9.299, 10.493, 7.589], [7.654, 3.138, 13.977], [4.326, 10.314, 10.748], [4.044, 7.034, 15.004], [9.624, 7.906, 7.676], [9.735, 1.073, 12.804], [0.448, 0.551, 13.761], [7.528, 4.758, 11.575], [2.089, 1.106, 9.93], [0.422, 7.996, 5.31], [1.644, 5.791, 15.441], [6.495, 5.833, 10.934], [5.311, 6.287, 9.94], [3.931, 3.467, 7.221], [6.352, 2.299, 7.321], [4.395, 0.877, 6.41], [0.125, 0.099, 5.253], [2.744, 9.601, 5.46], [3.992, 8.734, 12.731], [1.349, 2.079, 11.033], [9.46, 7.758, 6.04], [7.772, 7.988, 13.078], [7.792, 2.586, 6.667], [8.871, 6.288, 5.82], [6.174, 10.074, 12.803], [6.888, 3.685, 12.632], [7.394, 9.754, 15.088], [8.246, 1.367, 5.677], [4.646, 10.161, 12.315], [8.867, 2.793, 7.878], [8.726, 5.654, 12.197], [2.251, 5.004, 8.752], [7.91, 5.144, 8.202], [0.514, 7.962, 10.81], [3.472, 9.816, 8.232], [10.174, 7.85, 12.19], [2.119, 2.424, 17.506], [5.405, 8.735, 16.481], [1.561, 9.481, 22.744], [5.21, 6.477, 17.465], [2.804, 7.724, 17.188], [0.552, 6.174, 18.503], [6.601, 4.468, 17.18], [6.804, 5.982, 22.747], [5.827, 9.436, 18.838], [6.534, 6.566, 15.176], [1.876, 7.73, 20.927], [9.619, 9.485, 22.695], [9.615, 5.99, 22.702], [6.164, 0.805, 17.163], [0.566, 2.413, 18.947], [5.656, 0.733, 22.316], [4.406, 4.24, 20.734], [8.248, 5.986, 21.225], [3.498, 0.814, 17.081], [4.416, 8.006, 18.625], [4.406, 0.733, 20.729], [7.132, 4.235, 20.931], [8.059, 5.79, 16.091], [7.131, 0.734, 20.931], [3.447, 6.008, 19.128], [4.362, 5.993, 22.692], [8.588, 5.892, 19.112], [3.545, 4.138, 17.229], [5.66, 4.234, 22.319], [4.741, 0.818, 18.668], [7.13, 7.734, 20.934], [5.009, 4.477, 18.476], [1.879, 0.733, 20.927], [9.658, 0.734, 20.741], [9.618, 2.484, 22.696], [6.805, 9.484, 22.747], [1.876, 4.236, 20.922], [2.994, 9.482, 21.211], [4.363, 9.485, 22.684], [9.975, 0.672, 18.581], [2.023, 9.683, 17.035], [0.413, 0.732, 22.322], [9.657, 4.236, 20.742], [5.656, 7.734, 22.32], [2.064, 2.506, 15.242], [0.414, 4.233, 22.323], [8.348, 7.691, 17.076], [0.411, 7.731, 22.326], [0.88, 0.855, 17.034], [1.56, 5.979, 22.745], [8.502, 9.479, 19.058], [1.561, 2.486, 22.738], [8.631, 0.746, 17.127], [3.266, 2.333, 19.149], [7.354, 2.538, 17.28], [2.996, 5.984, 21.214], [8.246, 9.484, 21.223], [4.363, 2.485, 22.683], [9.966, 4.185, 18.665], [6.805, 2.484, 22.743], [8.285, 4.446, 14.627], [4.089, 0.839, 13.266], [8.248, 2.484, 21.222], [9.633, 7.667, 18.66], [2.995, 2.486, 21.209], [5.802, 2.629, 18.718], [8.515, 2.55, 19.04], [9.658, 7.731, 20.741], [0.446, 9.26, 18.347], [2.211, 5.74, 17.471], [7.333, 9.591, 17.239], [4.405, 7.732, 20.731], [2.25, 6.896, 12.922], [6.842, 2.302, 15.083], [2.232, 1.098, 14.082], [3.178, 9.592, 18.982], [9.091, 2.388, 13.532], [5.269, 0.397, 15.184], [0.096, 4.041, 15.004], [9.026, 4.019, 16.907], [2.197, 7.401, 14.774], [1.004, 4.104, 17.21], [9.472, 6.591, 14.592]]}, "structure_after_r2SCAN": {"cell_angstrom": [10.5, 10.5, 28.0], "elements": "O O O O Si Si O Si Si Si Si O O Si O O O O Si O O O Si O O O Si Si O Si Si Si Si O O O O Si O O O Si O Si O O O O Si O O O O O O Si Si O Si O O O O O Si O O O O Si O O Hf O O O O O O O O O O O O O O Hf O Hf O Hf O O Hf O O O O O Hf Hf O Hf O O O O O Hf O Hf Hf Hf O Hf O Hf O Hf O O O O O O Hf Hf Hf O Hf O O O Hf Hf Hf O O O O Hf Hf O O O Nb O O Ca Ca O Nb O O", "tags": "11100110101111110100100100100100010101110111101110000011010011101010010111211112112221122211221212112121222222211222121212121112221211212112111211111111111", "positions_angstrom": [[2.136, 8.566, 10.91], [8.857, 10.402, 12.655], [0.83, 6.408, 10.375], [1.158, 9.436, 7.33], [10.282, 9.322, 8.137], [5.718, 7.255, 15.88], [1.399, 3.676, 10.775], [3.871, 9.848, 6.645], [9.288, 7.024, 13.054], [7.702, 5.45, 6.596], [3.571, 0.373, 9.49], [3.03, 9.966, 15.008], [10.455, 9.052, 9.728], [7.766, 9.528, 13.46], [4.178, 6.858, 10.906], [1.283, 8.499, 15.818], [6.388, 6.367, 6.397], [2.324, 2.031, 12.416], [8.786, 3.986, 8.989], [4.925, 8.612, 6.475], [10.267, 4.527, 9.0], [4.45, 1.598, 8.966], [5.206, 7.167, 7.158], [10.517, 1.468, 11.35], [5.641, 7.363, 8.723], [8.546, 9.056, 5.557], [3.216, 7.761, 11.812], [4.771, 2.083, 7.453], [7.656, 3.997, 5.862], [1.07, 4.927, 9.794], [1.164, 9.407, 5.719], [3.706, 4.853, 8.053], [9.131, 0.048, 5.96], [4.828, 4.921, 9.228], [3.899, 6.18, 7.117], [8.167, 3.778, 10.444], [9.299, 10.493, 7.589], [7.964, 3.249, 13.998], [4.466, 10.341, 10.741], [4.478, 7.302, 14.873], [9.624, 7.906, 7.676], [9.927, 1.066, 12.808], [0.649, 0.576, 13.782], [7.641, 4.829, 11.585], [2.163, 1.07, 9.943], [0.422, 7.996, 5.31], [2.21, 5.98, 15.427], [6.574, 5.856, 10.919], [5.359, 6.281, 9.946], [3.931, 3.467, 7.221], [6.352, 2.299, 7.321], [4.395, 0.877, 6.41], [0.125, 0.099, 5.253], [2.744, 9.601, 5.46], [4.045, 8.83, 12.701], [1.493, 2.074, 11.046], [9.46, 7.758, 6.04], [7.975, 7.981, 13.107], [7.792, 2.586, 6.667], [8.871, 6.288, 5.82], [6.352, 10.021, 12.78], [7.074, 3.832, 12.746], [7.696, 9.846, 15.034], [8.246, 1.367, 5.677], [4.823, 10.195, 12.307], [8.867, 2.793, 7.878], [8.88, 5.719, 12.135], [2.251, 5.004, 8.752], [7.91, 5.144, 8.202], [0.619, 7.977, 10.762], [3.472, 9.816, 8.232], [10.336, 7.92, 12.165], [2.608, 2.516, 17.457], [5.899, 8.739, 16.547], [2.147, 9.574, 22.709], [5.51, 6.459, 17.325], [3.325, 7.852, 17.17], [1.096, 6.299, 18.416], [7.111, 4.569, 17.243], [7.389, 6.075, 22.711], [6.369, 9.518, 18.825], [6.945, 6.568, 15.158], [2.461, 7.823, 20.892], [10.205, 9.578, 22.659], [10.201, 6.083, 22.666], [6.644, 0.872, 17.132], [1.105, 2.535, 18.905], [6.242, 0.826, 22.28], [4.992, 4.333, 20.699], [8.834, 6.079, 21.189], [3.973, 0.874, 17.006], [4.968, 8.079, 18.557], [4.992, 0.826, 20.694], [7.717, 4.328, 20.896], [8.476, 5.857, 16.111], [7.716, 0.827, 20.895], [3.974, 6.071, 19.106], [4.948, 6.086, 22.657], [9.148, 5.998, 19.077], [4.039, 4.165, 17.152], [6.246, 4.327, 22.283], [5.241, 0.882, 18.617], [7.716, 7.828, 20.898], [5.457, 4.498, 18.452], [2.465, 0.826, 20.892], [10.244, 0.827, 20.705], [10.203, 2.577, 22.66], [7.39, 9.578, 22.711], [2.462, 4.33, 20.886], [3.58, 9.575, 21.175], [4.948, 9.578, 22.648], [10.454, 0.806, 18.553], [2.458, 9.746, 17.118], [0.999, 0.825, 22.286], [10.243, 4.33, 20.706], [6.241, 7.827, 22.284], [2.419, 2.541, 15.188], [1.0, 4.326, 22.287], [8.832, 7.77, 17.045], [0.997, 7.824, 22.29], [1.347, 0.934, 17.026], [2.146, 6.072, 22.71], [9.026, 9.573, 19.011], [2.146, 2.579, 22.703], [9.106, 0.831, 17.077], [3.819, 2.444, 19.088], [7.846, 2.613, 17.274], [3.582, 6.077, 21.178], [8.832, 9.577, 21.188], [4.949, 2.578, 22.648], [10.514, 4.317, 18.618], [7.39, 2.577, 22.707], [8.717, 4.489, 14.644], [4.327, 0.881, 13.286], [8.834, 2.577, 21.186], [10.174, 7.772, 18.609], [3.581, 2.579, 21.173], [6.332, 2.684, 18.699], [9.069, 2.622, 19.004], [10.244, 7.824, 20.705], [0.984, 9.4, 18.485], [2.775, 5.842, 17.391], [7.819, 9.664, 17.207], [4.991, 7.826, 20.696], [2.342, 7.04, 12.978], [7.167, 2.444, 15.142], [2.462, 1.093, 14.086], [3.745, 9.674, 18.959], [9.265, 2.391, 13.456], [5.667, 0.574, 15.174], [0.595, 4.314, 14.987], [9.538, 4.124, 16.891], [2.59, 7.688, 14.786], [1.529, 4.222, 17.153], [9.835, 6.63, 14.527]]}, "run_times": ["melt and quench of 2 cells with the learned potential PET-MAD, 64 runs (155 atoms): 2,238 to 5,243 s each on 4 vCPUs (AMD EPYC, Intel Xeon).", "r²SCAN relaxation, 128 runs (155 atoms): 98 to 640 s each on 16 vCPUs (AMD EPYC, Intel Xeon).", "HSE06 single point, 4 runs (155 atoms): 400 to 647 s each on 16 vCPUs (AMD EPYC)."]}